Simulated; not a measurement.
{"formula": "WO2Cl2", "space_group": "Pmc2_1", "property": "point defect", "of": {"defect": "Cl vacancy"}, "method": {"name": "r²SCAN+rVV10 supercell at one k-point, searched from several starting structures in PBEsol, corrected for its size, and set against HSE06's band edges", "program": "VASP 6.6.1, with our DFT code for the band edges and the permittivity, and pydefect 0.10.1 for the correction", "known_error": "Seven anion vacancies' levels were 0.6 eV from measured ones on average; formation energies were 0.5 eV off for Schottky and Frenkel pairs, nearly all in halides, and a like calculation of neutral oxygen vacancies was 0.8 eV off."}, "notes": ["Charges from +1 to −1 were calculated, in a supercell of 50 atoms whose images lie 10.9 Å apart. There, at one mean-value k-point, away from Γ, VASP relaxed five defect structures with PBEsol, and then, with r²SCAN+rVV10, the best at each charge that the defect held. A relaxation stops, often at its first step in the second functional, once it is predicted to gain under 4 meV more in the first or 8 meV in the second, and that gain is counted. One that runs out of steps may have up to 50 meV left. The size correction (after Kumagai and Oba) uses a static permittivity of 3.9 to 8.9 by axis.", "In such a compound of W, HSE06's gap may be too wide as well as too narrow, and the levels' depths err with it. The edges' error also passes into the formation energies of charged states, and of those with a shallow or localised carrier.", "The remaining notes are on the crystal's structure and ground state.", "The gap in r²SCAN+rVV10 is typically 20 to 30% too narrow, by our tests."], "caution": "The crystal's structure or ground state is in some doubt; see the notes after the results.", "structure": {"cell": {"a": 7.978, "b": 3.865, "c": 7.623}, "sites": [["W", "2a", 0, 0.0554, 0], ["O", "2a", 0, 0.0071, 0.2308], ["O", "2a", 0, 0.4925, 0.483], ["Cl", "4c", 0.2838, 0.0165, 0.4664]], "relaxed_in": "r²SCAN+rVV10", "starting_structure": "a calculated one from the Materials Project"}, "values": {"host_band_gap_eV": 3.2, "stable_charges": [1, 0], "further_charges_may_be_stable": true, "transition_levels": [{"charges": "+1/0", "above_valence_band_eV": 2.27, "below_conduction_band_eV": 0.93, "kind": "electron localised at the defect"}], "formation_energy_with_fermi_level_at_valence_band_top_eV": {"+1": -1.35, "0": 0.91}, "formation_energy_with_fermi_level_in_mid_gap_eV": 0.25, "growth_for_these_energies": {"chemical_potentials_from_elements_at_0_K_eV": {"Cl": -1.09}, "in_equilibrium_with": ["solid WOCl₄ from the Materials Project", "solid W₁₇O₄₇ from the Materials Project"]}, "unpaired_electrons": {"+1": 0, "0": 1}, "capture_of_a_carrier": {"charge_before": 0, "captures": "hole", "zero_phonon_line_eV": 2.27, "relaxation_energy_eV": 0.6, "mean_phonon_energy_meV": 71, "huang_rhys_factor": 8.4, "classical_barrier_to_nonradiative_capture_eV": 1.16, "emission_peak_if_radiative_eV": 1.67, "emission_width_at_300_K_eV": 0.52}}, "ground_state": {"method": "r²SCAN+rVV10", "program": "our DFT code", "energy_above_hull_meV_per_atom": 17, "magnetic_order": "none"}, "notes_on_the_results": {"notes": ["Aligned by the mean electrostatic potential, HSE06's valence-band top lies 0.54 eV below r²SCAN+rVV10's, and its conduction-band bottom 0.24 eV above r²SCAN+rVV10's, whose gap is 2.41 eV with the supercell's settings. These values leave out spin–orbit coupling, which narrows the ground state's gap by 0.07 eV. Unless it is said below, a deep level stays put while those edges move, so its depth changes by that edge's shift.", "At the level (+1/0) the electron is localised on a single W (one with 1 Cl and 4 O neighbours). Its energy is taken from the orbital that it fills, in the distorted cell with that orbital empty, since r²SCAN would spread it out, and moves with the conduction-band bottom from r²SCAN to HSE06. It isn't known whether the defect can turn negative, since no starting structure put a second electron into the first one's distortion.", "At a charge of +1, its nearest W (at first 2.30 Å away) moves about 0.35 Å outwards. At a charge of 0 the defect has the localised electron. 56% of its orbital is on one W, with 18% in all on two more W and 10% on one Cl nearby. The first W's 4 bonds to O, of 1.75 to 2.04 Å, lengthen by between 0.01 and 0.06 Å, and its bond to Cl, of 2.19 Å, lengthens by 0.03 Å.", "By these energies the crystal can't form from Cl₂ and O₂ at 1000 K and 1 bar (−1.20 eV for Cl and −1.10 eV for O), so the growth that needs the least of those gases is taken, whether or not it is the best.", "At a charge of 0 the defect can capture a hole from the valence-band top, which frees 2.27 eV. The atoms then move, by 2.2 amu^½ Å in mass-weighted distance, and give 0.60 eV to phonons, so the emission peaks at 1.67 eV. Of that relaxation, 0.25 eV is the correction for the cell's size, mostly for the ions' polarisation beyond it. The motion and its forces are only those within the cell. By the forces that set off that motion, the phonons' mean energy is 71 meV, and so the Huang–Rhys factor is 8.4. That makes the band 0.49 eV wide at half its height in the cold, and 0.52 eV at 300 K. The two states' parabolas cross 1.2 eV up, which is the classical barrier to capture without light. Any error in HSE06's gap passes into these energies. Stiff modes rule the phonons' mean energy, so the Huang–Rhys factor is a lower bound. The hole is taken from its band's edge, though by this method it first traps itself in this crystal, by 0.69 eV, which would lower the zero-phonon line by as much. In our tests in GaN, this method's emission peaks were 0.15 to 0.9 eV too low.", "With the Fermi level less than 1.35 eV above the valence-band top its energy is below zero, so it would form until it had pushed the Fermi level back.", "The remaining notes are on the crystal's structure and ground state.", "The crystal lies 17 meV per atom above another structure of this formula, one from our own calculations in space group Cc."]}, "run_times": {"this_property": ["Our DFT code, r²SCAN single point, 2 runs (10 atoms): 11 s (40 k-points) and 18 s (160 k-points) on 4 vCPUs (AMD EPYC).", "Our DFT code, r²SCAN single point with band energies, 2 runs (10 atoms, 40 k-points): 12 s (bands at 20 k-points) and 24 s (bands at 69 k-points) on 4 vCPUs (AMD EPYC).", "Our DFT code, HSE06 single point with band energies (10 atoms, 54 k-points, bands at 4 k-points): 63 s on 16 vCPUs (AMD EPYC).", "Our DFT code, r²SCAN single point with band energies (10 atoms, 108 k-points, bands at 4 k-points): 10 s on 4 vCPUs (AMD EPYC).", "Our DFT code, r²SCAN DFPT Γ-point phonons, permittivity and Born charges with their ground state (10 atoms, 72 k-points, further k-points of its own for the field's response): 33 s on 16 vCPUs (AMD EPYC).", "pydefect, finite-size charge corrections, 8 runs: 1 to 2 s each on 4 vCPUs (Intel Xeon), summing to 13 s.", "Its runs, timed or not, include those on the perfect crystal, and any on an element, but not those behind its hull of competing phases."]}}